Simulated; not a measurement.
{"formula": "W2N3", "space_group": "Cm", "property": "optical response and colour of a metal", "method": {"name": "r²SCAN", "program": "dft", "known_error": "In our tests on 21 metals, its reflectance near 633 nm missed the measured one by 4 percentage points in the median, but by 19 to 28 in copper, TiN and AuAl₂, and in an earlier test by 38 in VN."}, "notes": ["The spectrum is that of independent particles, without local fields or spin–orbit coupling. The free electrons' damping isn't calculated, but taken as 0.1 eV. The transitions between bands are smeared by 0.1 eV, and their lifetimes, which would smooth peaks and dips, are left out.", "A reflectance is a flat surface's at normal incidence, and the colour is that of its mirror reflection in daylight. They and ε are means over polarisations. The film is free-standing and has that mean ε, and the sunlight is AM1.5G. The sphere is far smaller than the wavelength, and a value for a range is a mean over photon energy."], "caution": "The crystal's structure or ground state is in some doubt; see the notes after the results.", "structure": {"cell": {"a": 4.991, "b": 8.591, "c": 5.342, "beta": 108.34}, "sites": [["W", "2a", 0, 0, 0], ["W", "2a", 0.1854, 0, 0.5372], ["W", "4b", 0.015, 0.3315, 0.0245], ["N", "2a", 0.5833, 0, 0.7657], ["N", "2a", 0.7736, 0, 0.268], ["N", "4b", 0.0989, 0.1665, 0.763], ["N", "4b", 0.2547, 0.1581, 0.2658]], "relaxed_in": "r²SCAN", "starting_structure": "a calculated one from the Materials Project"}, "values": {"unscreened_plasma_energy_of_free_electrons_eV": null, "polarisation_of_plasmon_and_onset": "none, as they are those of the mean ε", "lowest_plasmon_eV": null, "interband_onset_eV": null, "reflectance_percent": {"450 nm": 42, "550 nm": 42, "633 nm": 41, "650 nm": 41}, "permittivity_at_633_nm": {"ε1": 16, "ε2": 9.8}, "interband_ε2": {"0.5 eV": 3.7, "0.75 eV": 3.9, "1 eV": 3.9, "1.25 eV": 4.4, "1.5 eV": 7.9, "2 eV": 9.7, "3 eV": 12, "5 eV": 11}, "colour_CIELAB": {"L*": 71, "a*": -1, "b*": 0, "C*": 1}, "sunlight_absorbed_by_an_opaque_piece_percent": 59, "daylight_through_a_10_nm_film_percent": 31, "width_of_hyperbolic_range_eV": 0.0, "absorption_of_a_small_sphere_in_water_um2_per_um3": {"400 to 700 nm": 7.3, "700 to 1350 nm": 1.7}, "mean_interband_ε2_from_800_to_2500_nm": 4.6}, "ground_state": {"method": "r²SCAN", "program": "dft", "energy_above_hull_meV_per_atom": 0, "magnetic_order": "none"}, "notes_on_the_results": {"notes": ["In this method it is a semimetal, whose few free carriers depend on how the Fermi level is smeared. Their plasma energy comes out about 0.9 eV (1.0 along b, 0.9 nearly perpendicular to the bc plane and 0.7 at 6° from c), which is too rough to count as a value, and the plasmon gets none either.", "Up to 8 eV, the mean ε₂ of the transitions between bands has local peaks of 13 at 2.8 eV and 12 at 4.8 eV. It is already over 1 at 0.3 eV, the lowest energy that is looked at, so no onset is given.", "At 633 nm, depending on the polarisation, the reflectance runs from 37 to 43%, a contrast of 6 points.", "The absorption of a small sphere of it in water has no strong, clear peak between 0.5 and 5 eV, but rises to 30 μm² per μm³ by 5 eV. The sphere's plasmon needs ε₁ near −3.5 and a small ε₂.", "From 7.04 eV to 8 eV, the highest that is looked at, ε₁ is negative for one polarisation and positive for another, and that is the widest of several such stretches. But to count as hyperbolic it has to be larger in size than ε₂ in both, and no such range is 0.05 eV wide. Within that stretch it comes nearest at 7.80 eV, where ε is −1.3 + 8.0i along b and 3.1 + 11i nearly perpendicular to the ab plane.", "The remaining notes are on the crystal's structure and ground state.", "The ground state's bands, in r²SCAN, touch or overlap only slightly, and that functional can close a real gap."]}, "run_times": {"this_property": ["r²SCAN single point with independent-particle optics (10 atoms, 525 k-points, 57 empty bands): 69 min on 4 vCPUs (AMD EPYC)."]}}